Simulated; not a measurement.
{"formula": "Hf7ZrO16", "space_group": "P-1", "property": "point defect", "of": {"defect": "Al on Hf's site", "site": ["Hf", "2i", 0.3331, 0.091, 0.9659]}, "method": {"name": "r²SCAN supercell at one k-point, searched from several starting structures in PBEsol, relaxed in VASP, given its energies by single points in our DFT code, corrected for its size, and set against HSE06's band edges", "program": "VASP 6.6.1 for the supercells' structures, with our DFT code for their energies, our DFT code for the band edges and the permittivity, and pydefect 0.10.1 for the correction", "known_error": "Twenty-four acceptors' levels were 0.26 eV from measured ones on average, and mostly too deep, and localised holes were up to 0.8 eV too deep; formation energies were 0.5 eV off for Schottky and Frenkel pairs, nearly all in halides, and a like calculation of neutral oxygen vacancies was 0.8 eV off. All those tests but the oxygen vacancies' had VASP's energies for the supercells, and not our DFT code's. The cells weren't relaxed again in our DFT code, which would usually change the energies only slightly. A capture's relaxation and emission peak are more sensitive to that."}, "notes": ["The remaining notes are on the crystal's structure and ground state.", "The gap in r²SCAN is typically 20 to 30% too narrow, by our tests."], "caution": "Some of these results are doubtful; see the notes after them.", "values": {"host_band_gap_eV": 5.58, "stable_charges": null, "transition_levels": [{"charges": "+2/+1", "above_valence_band_eV": null, "below_conduction_band_eV": null}, {"charges": "+1/0", "above_valence_band_eV": null, "below_conduction_band_eV": null}, {"charges": "0/-1", "above_valence_band_eV": 1.11, "below_conduction_band_eV": 4.47, "kind": "hole localised at the defect"}], "formation_energy_with_fermi_level_at_valence_band_top_eV": {"+2": null, "+1": null, "0": 2.62, "-1": 3.74}, "formation_energy_with_fermi_level_in_mid_gap_eV": 0.95, "growth_for_these_energies": {"favours_the_defect": "most", "chemical_potentials_from_elements_at_0_K_eV": {"Al": -6.62, "Hf": -9.21}, "in_equilibrium_with": ["O₂ gas at 1000 K and 1 bar", "solid HfO₂ from the Materials Project", "solid Al₂O₃ from the Materials Project"]}, "unpaired_electrons": {"+2": null, "+1": 0, "0": 1, "-1": 0}, "capture_of_a_carrier": {"charge_before": 0, "captures": "electron", "zero_phonon_line_eV": 4.47, "relaxation_energy_eV": 1.23, "mean_phonon_energy_meV": 52, "huang_rhys_factor": 23.6, "classical_barrier_to_nonradiative_capture_eV": 2.12, "emission_peak_if_radiative_eV": 3.24, "emission_width_at_300_K_eV": 0.68}}, "structure": {"cell": {"a": 8.501, "b": 8.502, "c": 9.49, "alpha": 110.88, "beta": 108.04, "gamma": 104.81}, "sites": [["Hf", "2i", 0.1248, 0.1172, 0.284], ["Hf", "2i", 0.1249, 0.6171, 0.784], ["Hf", "2i", 0.1667, 0.4087, 0.0337], ["Hf", "2i", 0.166, 0.9085, 0.5341], ["Hf", "2i", 0.3331, 0.091, 0.9659], ["Hf", "2i", 0.3327, 0.59, 0.4655], ["Hf", "2i", 0.375, 0.3833, 0.7161], ["Zr", "2i", 0.3758, 0.8832, 0.2169], ["O", "2i", 0.0886, 0.1317, 0.887], ["O", "2i", 0.0887, 0.6315, 0.387], ["O", "2i", 0.1094, 0.6458, 0.0139], ["O", "2i", 0.1103, 0.1475, 0.5154], ["O", "2i", 0.1317, 0.345, 0.2349], ["O", "2i", 0.1318, 0.8452, 0.7348], ["O", "2i", 0.2442, 0.9525, 0.3635], ["O", "2i", 0.2447, 0.4518, 0.8629], ["O", "2i", 0.2551, 0.0494, 0.1371], ["O", "2i", 0.2552, 0.5479, 0.637], ["O", "2i", 0.3667, 0.1546, 0.7648], ["O", "2i", 0.3678, 0.6529, 0.2649], ["O", "2i", 0.3896, 0.3528, 0.4847], ["O", "2i", 0.3895, 0.8528, 0.9837], ["O", "2i", 0.4098, 0.8668, 0.612], ["O", "2i", 0.4113, 0.368, 0.1122]], "relaxed_in": "r²SCAN", "starting_structure": "an ordered model of a disordered alloy, made by putting other elements into a structure from the Materials Project or the Crystallography Open Database and relaxing it with the learned potential PET-OMat"}, "ground_state": {"method": "r²SCAN", "program": "our DFT code", "energy_above_hull_meV_per_atom": 0, "magnetic_order": "none"}, "notes_on_the_results": {"notes": ["Charges from +3 to −1 were calculated, in a supercell of 96 atoms whose images lie 10.2 Å apart. There, at one mean-value k-point, away from Γ, VASP relaxed 16 defect structures with PBEsol, and then, with r²SCAN, the best at each charge that the defect held. A relaxation stops, often at its first step in the second functional, once it is predicted to gain under 4 meV more in the first or 8 meV in the second, and that gain is counted. One that runs out of steps may have up to 50 meV left. The size correction (after Kumagai and Oba) uses a static permittivity of 15 to 20 by axis. Of three sites it is on the one that is lowest at a charge of −1, by 0.00 and 0.01 eV in PBEsol. Its other charges were started only there, and on another site its levels may differ. Of the seven sites that Hf has, only three were calculated.", "Aligned by the mean electrostatic potential, HSE06's valence-band top lies 0.69 eV below r²SCAN's, and its conduction-band bottom 0.43 eV above r²SCAN's, whose gap is 4.46 eV with the supercell's settings. These values leave out spin–orbit coupling, which hardly changes the ground state's gap. Unless it is said below, a deep level stays put while those edges move, so its depth changes by that edge's shift.", "The formation energies and levels are from single points in our DFT code with r²SCAN, at the same k-point, on the structures that VASP relaxed: the perfect cell's and the defect's at charges of +3, +2, +1, 0 and −1, and also as the trapped hole distorts it. The elements' energies are our DFT code's too, as the chemical potentials are. The structures, the spins, the orbitals that decide which states count and the relaxation that follows a capture are VASP's. So are r²SCAN's own gap and band edges above, and the energy by which the perfect crystal traps a carrier, which therefore compares only roughly with the energies here.", "At the level (0/−1) the hole is localised on a single O (one with 1 Al, 1 Hf and 1 Zr neighbours). Its energy is taken from the orbital that it empties, in the distorted cell with that orbital filled, since r²SCAN would spread it out, and moves with the valence-band top from r²SCAN to HSE06.", "At a charge of −1, it has 6 O at 1.86 to 2.20 Å, where Hf had 7 O at 2.04 to 2.25 Å (of which 1 O is now 2.79 Å away). At a charge of +2, with one unpaired electron and 75% of the atoms' spin on two O, it has 6 O at 1.84 to 2.04 Å, where Hf had 7 O at 2.04 to 2.25 Å (of which 1 O is now 2.60 Å away), and lies 0.4 Å off the site, and 2 O atoms have moved 0.7 to 0.8 Å off their sites, and two O have formed a bond of 1.38 Å. At a charge of 0 the defect has the localised hole. 77% of its orbital is on one O. The O's bond to Al, of 1.93 Å, lengthens by 0.11 Å, its bond to Hf, of 2.09 Å, lengthens by 0.21 Å, and its bond to Zr, of 2.16 Å, lengthens by 0.16 Å.", "At a charge of 0 the defect can capture an electron from the conduction-band bottom, which frees 4.47 eV. The atoms then move, by 2.8 amu^½ Å in mass-weighted distance, and give 1.23 eV to phonons, so the emission peaks at 3.24 eV. Of that relaxation, 0.32 eV is the correction for the cell's size, mostly for the ions' polarisation beyond it. The motion and its forces are only those within the cell. By the forces that set off that motion, the phonons' mean energy is 52 meV, and so the Huang–Rhys factor is 24. That makes the band 0.60 eV wide at half its height in the cold, and 0.68 eV at 300 K. The two states' parabolas cross 2.1 eV up, which is the classical barrier to capture without light. Any error in HSE06's gap passes into these energies. Stiff modes rule the phonons' mean energy, so the Huang–Rhys factor is a lower bound. The electron is taken from its band's edge, though by this method it first traps itself in this crystal, by 0.35 eV, which would lower the zero-phonon line by as much. In our tests in GaN, this method's emission peaks were 0.15 to 0.9 eV too low.", "The closed shell at a charge of +1 came out unstable beside a stable open one, from whose structure it wasn't started. So a lower form or spin of it may have been missed, and its energy and levels aren't settled. By this method a hole also traps itself in the perfect crystal, by 0.40 eV, so no more than the rest of its depth binds it to the defect.", "These numbers aren't settled, and are only for information. With the Fermi level at the valence-band top, the formation energy came out at 2.30 eV at a charge of +1.", "O₂ is taken as no richer than at 1000 K and 1 bar, and all else is at 0 K. With the Fermi level less than 1.85 eV below the conduction-band bottom its energy is below zero, so it would form until it had pushed the Fermi level back.", "Its structure at a charge of +1 isn't described here, and may differ by bonds that are broken or made. Only the nearest neighbours are listed, so longer bonds may be left out. HSE06 often makes so wide a gap too narrow, by a few tenths of an eV or, in the widest, by over 2 eV, so levels may lie further from one edge or both than is given, and one just inside the true gap may be missed. The edges' error also passes into the formation energies of charged states, and of those with a shallow or localised carrier.", "With two or more holes, this defect may have a lower structure than the search found, since two O atoms can then bond, and not every pair was tried. So the values that this is likeliest to change aren't given, and the others are for the structures that were found."]}, "run_times": {"this_property": ["Our DFT code, r²SCAN single point, 8 runs: from 37 s (96 atoms, 1 k-point, charged cell) to 2.1 min (96 atoms, 1 k-point, spin-polarised, charged cell) on 4 vCPUs (Intel Xeon), summing to 9.1 min.", "Our DFT code, HSE06 single point with band energies (48 atoms, 12 k-points, bands at 3 k-points): 4.9 min on 32 vCPUs (AMD EPYC).", "Our DFT code, r²SCAN single point with band energies, 2 runs (48 atoms, 36 k-points): 65 s (bands at 4 k-points) and 2.2 min (bands at 12 k-points) on 4 vCPUs (Intel Xeon).", "Our DFT code, r²SCAN DFPT Γ-point phonons, permittivity and Born charges with their ground state (48 atoms, 3×3×3 k-mesh, further k-points of its own for the field's response): 13 s on one H100 GPU.", "pydefect, finite-size charge corrections, 28 runs: 2 to 5 s each on 4 vCPUs, summing to 64 s.", "Its runs, timed or not, include those on the perfect crystal, and any on an element, but not those behind its hull of competing phases."]}}